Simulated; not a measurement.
{"formula": "TlPbMnCl5", "space_group": "C2/c", "property": "orbital make-up of the electronic states", "method": {"name": "r²SCAN+U+rVV10 (U = 1.7 eV on Mn), with Löwdin's projections of the states", "program": "our DFT code", "known_error": "In our tests on eleven compounds of Cr to Ni, VASP's U, which acts on other orbitals than our DFT code's, gave the d states 1 to 9 points more of the valence edge, in one made the lowest empty state another band's, and moved the d states' centre up by up to 0.4 eV and the anion's p down by up to 0.6 in the five where those were compared, while another choice of orbitals often changes a share by 10 to 60% of itself."}, "notes": ["Our DFT code projects the states on free atoms' orbitals, made orthogonal by Löwdin's method, and our own script averages over energy, so counts and shares are approximate.", "A shell's centre is the mean energy of the middle 80% of its filled states, over all its element's atoms, and its marks are the means around their 10% and 90% points. Its count includes its share of the bonds, so a formally empty shell has one too.", "Energies are from the valence-band top, and states are counted down to −12 eV, or −17 for Tl 6s, Tl 6p, Pb 6s, Pb 6p and Cl 3p. A shell may have gaps between its marks, so its centre is a mean and needn't be a level. Weight in a distant band can pull a mark far out, and the centre too.", "The U lowers the filled states of the shell that it acts on and raises the empty ones, so these figures depend on its size.", "The shares of the highest filled and the lowest empty state are means over any states that are degenerate with them. Those within 0.3 eV can differ, since a flatter band nearby can outweigh that state.", "The rest of the states lies in shells that aren't named, such as most elements' outer s, or in no orbital, as between the atoms. Most metals' empty p shells aren't projected on, so their neighbours' counts and shares take in part of that weight.", "These states are calculated without spin–orbit coupling, which would split Pb 6p and Tl 6p.", "The remaining notes are on the crystal's structure and ground state.", "In our tests on five chlorides and bromides, the gap in r²SCAN with a U was up to 1.5 eV too narrow.", "With spin–orbit coupling a gap in r²SCAN+U+rVV10 is usually too narrow, so it needn't be nearer the real one than the gap without.", "r²SCAN+U+rVV10 can choose the wrong magnetic order, or give one to a crystal that really has none."], "structure": {"cell": {"a": 8.904, "b": 12.398, "c": 9.683, "beta": 112.3}, "sites": [["Tl", "4e", 0, 0.355, 0.25], ["Pb", "4a", 0, 0, 0], ["Mn", "4e", 0, 0.6815, 0.25], ["Cl", "4e", 0, 0.111, 0.25], ["Cl", "8f", 0.1311, 0.2085, 0.63], ["Cl", "8f", 0.1707, 0.4271, 0.9521]], "relaxed_in": "r²SCAN+U+rVV10 (U = 1.7 eV on Mn)", "starting_structure": "a calculated one from the Alexandria database"}, "values": {"filled_shells": {"Tl 6s": {"electrons_per_atom": 2.0, "centre_eV": -3.02, "lower_mark_eV": -4.4, "upper_mark_eV": -0.4}, "Tl 6p": {"electrons_per_atom": 0.7, "centre_eV": null, "lower_mark_eV": null, "upper_mark_eV": -1.3}, "Pb 6s": {"electrons_per_atom": 2.0, "centre_eV": -5.87, "lower_mark_eV": -7.7, "upper_mark_eV": -0.3}, "Pb 6p": {"electrons_per_atom": 1.2, "centre_eV": null, "lower_mark_eV": null, "upper_mark_eV": -1.7}, "Mn 3d": {"electrons_per_atom": 5.2, "centre_eV": -2.64, "lower_mark_eV": -3.8, "upper_mark_eV": -0.6}, "Cl 3p": {"electrons_per_atom": 5.5, "centre_eV": -1.98, "lower_mark_eV": -3.7, "upper_mark_eV": -0.6}}, "shares_within_0.3_eV_of_the_valence_band_top_percent": {"Cl 3p": 70, "Pb 6s": 13, "Mn 3d": 8, "Tl 6s": 6, "Tl 6p": 1, "Pb 6p": 1, "the rest": 1}, "shares_within_0.3_eV_of_the_conduction_band_bottom_percent": {"Pb 6p": 43, "Tl 6p": 25, "Mn 3d": 10, "Cl 3p": 7, "the rest": 14}, "shares_of_the_highest_filled_state_percent": {"Cl 3p": 73, "Pb 6s": 19, "Mn 3d": 4, "Tl 6s": 2, "Tl 6p": 1, "the rest": 1}, "shares_of_the_lowest_empty_state_percent": {"Tl 6p": 38, "Pb 6p": 37, "Cl 3p": 5, "Mn 3d": 4, "the rest": 16}}, "ground_state": {"method": "r²SCAN+U+rVV10", "program": "our DFT code", "energy_above_hull_meV_per_atom": 96, "magnetic_order": "antiferromagnetic"}, "notes_on_the_results": {"notes": ["Part of Tl 6p lies far down, among the s bands, which pull its lower mark down to −14.4 eV, and can pull its centre too, which comes out at −4.87 eV, so neither is given as a value.", "Part of Pb 6p lies far down, among the s bands, which pull its lower mark down to −14.3 eV, and can pull its centre too, which comes out at −4.52 eV, so neither is given as a value."]}, "run_times": {"this_property": ["Our DFT code, r²SCAN+U+rVV10 single point with density of states (16 atoms, 48 k-points, 448-point k-mesh for the density of states, spin-polarised): 4.5 min on 16 vCPUs (Intel Xeon)."]}}